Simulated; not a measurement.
{"formula": "C12H16N2O4Se", "space_group": "C2", "property": "electric field gradients and quadrupole couplings", "method": {"name": "r²SCAN+rVV10", "program": "dft", "known_error": "In our tests on 74 crystals, 83 quadrupole couplings of various elements lay typically 10% from the measured ones, and within 25% four times in five, though small ones can be far off."}, "notes": ["The gradients are for atoms at rest. Vzz is the tensor's principal value of largest size. A coupling is the size of eQVzz/h, for the isotope's tabulated quadrupole moment Q (Stone, IAEA, INDC(NDS)-0833, 2021). A site's number counts its element's sites in the structure's order.", "Our tests had no ²H, and no ¹⁴N in a molecule. Where water or a CH₃, NH₃ or NH₄ group turns, a measured coupling is an average, and can be far smaller.", "The remaining notes are on the crystal's structure and ground state.", "In a crystal of molecules, the gap in r²SCAN+rVV10 was typically 35 to 45% narrower than by G₀W₀ in our tests."], "caution": "Some of these results are doubtful; see the notes after them.", "values": {"sites": {"C1": {"Vzz_1e21_V_per_m2": 2.84, "asymmetry": 0.11}, "C2": {"Vzz_1e21_V_per_m2": 2.9, "asymmetry": 0.15}, "C3": {"Vzz_1e21_V_per_m2": 2.77, "asymmetry": 0.2}, "C4": {"Vzz_1e21_V_per_m2": 3.0, "asymmetry": 0.13}, "C5": {"Vzz_1e21_V_per_m2": 2.9, "asymmetry": 0.14}, "C6": {"Vzz_1e21_V_per_m2": 3.04, "asymmetry": 0.06}, "C7": {"Vzz_1e21_V_per_m2": 2.66, "asymmetry": 0.18}, "C8": {"Vzz_1e21_V_per_m2": 2.81, "asymmetry": 0.16}, "C9": {"Vzz_1e21_V_per_m2": 2.84, "asymmetry": 0.15}, "C10": {"Vzz_1e21_V_per_m2": -3.03, "asymmetry": 0.06}, "C11": {"Vzz_1e21_V_per_m2": 2.96, "asymmetry": 0.19}, "C12": {"Vzz_1e21_V_per_m2": -3.15, "asymmetry": 0.28}, "H1": {"Vzz_1e21_V_per_m2": 2.89, "asymmetry": 0.07, "isotope": "2H", "quadrupole_coupling_size_MHz": 0.2, "highest_NQR_line_MHz": 0.153}, "H2": {"Vzz_1e21_V_per_m2": 2.89, "asymmetry": 0.06, "isotope": "2H", "quadrupole_coupling_size_MHz": 0.2, "highest_NQR_line_MHz": 0.153}, "H3": {"Vzz_1e21_V_per_m2": 2.92, "asymmetry": 0.06, "isotope": "2H", "quadrupole_coupling_size_MHz": 0.202, "highest_NQR_line_MHz": 0.154}, "H4": {"Vzz_1e21_V_per_m2": 2.89, "asymmetry": 0.06, "isotope": "2H", "quadrupole_coupling_size_MHz": 0.2, "highest_NQR_line_MHz": 0.152}, "H5": {"Vzz_1e21_V_per_m2": 2.91, "asymmetry": 0.06, "isotope": "2H", "quadrupole_coupling_size_MHz": 0.201, "highest_NQR_line_MHz": 0.154}, "H6": {"Vzz_1e21_V_per_m2": 2.86, "asymmetry": 0.06, "isotope": "2H", "quadrupole_coupling_size_MHz": 0.198, "highest_NQR_line_MHz": 0.151}, "H7": {"Vzz_1e21_V_per_m2": 2.82, "asymmetry": 0.07, "isotope": "2H", "quadrupole_coupling_size_MHz": 0.195, "highest_NQR_line_MHz": 0.15}, "H8": {"Vzz_1e21_V_per_m2": 2.8, "asymmetry": 0.07, "isotope": "2H", "quadrupole_coupling_size_MHz": 0.193, "highest_NQR_line_MHz": 0.148}, "H9": {"Vzz_1e21_V_per_m2": 2.8, "asymmetry": 0.06, "isotope": "2H", "quadrupole_coupling_size_MHz": 0.193, "highest_NQR_line_MHz": 0.148}, "H10": {"Vzz_1e21_V_per_m2": 2.85, "asymmetry": 0.08, "isotope": "2H", "quadrupole_coupling_size_MHz": 0.197, "highest_NQR_line_MHz": 0.152}, "H11": {"Vzz_1e21_V_per_m2": 2.0, "asymmetry": 0.11, "isotope": "2H", "quadrupole_coupling_size_MHz": 0.138, "highest_NQR_line_MHz": 0.108}, "H12": {"Vzz_1e21_V_per_m2": 2.44, "asymmetry": 0.08, "isotope": "2H", "quadrupole_coupling_size_MHz": 0.169, "highest_NQR_line_MHz": 0.13}, "H13": {"Vzz_1e21_V_per_m2": 1.96, "asymmetry": 0.05, "isotope": "2H", "quadrupole_coupling_size_MHz": 0.135, "highest_NQR_line_MHz": 0.103}, "H14": {"Vzz_1e21_V_per_m2": 2.46, "asymmetry": 0.06, "isotope": "2H", "quadrupole_coupling_size_MHz": 0.17, "highest_NQR_line_MHz": 0.13}, "H15": {"Vzz_1e21_V_per_m2": 2.66, "asymmetry": 0.07, "isotope": "2H", "quadrupole_coupling_size_MHz": 0.184, "highest_NQR_line_MHz": 0.141}, "H16": {"Vzz_1e21_V_per_m2": 2.94, "asymmetry": 0.04, "isotope": "2H", "quadrupole_coupling_size_MHz": 0.203, "highest_NQR_line_MHz": 0.155}, "O1": {"Vzz_1e21_V_per_m2": 16.9, "asymmetry": 0.13, "isotope": "17O", "quadrupole_coupling_size_MHz": 10.5, "highest_NQR_line_MHz": 3.14}, "O2": {"Vzz_1e21_V_per_m2": 17.3, "asymmetry": 0.04, "isotope": "17O", "quadrupole_coupling_size_MHz": 10.7, "highest_NQR_line_MHz": 3.22}, "O3": {"Vzz_1e21_V_per_m2": 16.4, "asymmetry": 0.09, "isotope": "17O", "quadrupole_coupling_size_MHz": 10.2, "highest_NQR_line_MHz": 3.04}, "O4": {"Vzz_1e21_V_per_m2": 16.7, "asymmetry": 0.13, "isotope": "17O", "quadrupole_coupling_size_MHz": 10.3, "highest_NQR_line_MHz": 3.09}, "N1": {"Vzz_1e21_V_per_m2": 3.65, "asymmetry": 0.14, "Vzz_axis": "towards a neighbouring C", "isotope": "14N", "quadrupole_coupling_size_MHz": 1.8, "highest_NQR_line_MHz": 1.42}, "N2": {"Vzz_1e21_V_per_m2": 2.91, "asymmetry": 0.08, "Vzz_axis": "along a (towards a neighbouring C)", "isotope": "14N", "quadrupole_coupling_size_MHz": 1.44, "highest_NQR_line_MHz": 1.11}, "Se": {"Vzz_1e21_V_per_m2": -0.52, "asymmetry": 0.86}}}, "structure": {"cell": {"a": 29.053, "b": 6.192, "c": 7.432, "beta": 94.33}, "sites": [["C", "4c", 0.0295, 0, 0.302], ["C", "4c", 0.0508, 0.1832, 0.2392], ["C", "4c", 0.0551, 0.5916, 0.8368], ["C", "4c", 0.056, 0.8328, 0.3803], ["C", "4c", 0.0751, 0.4091, 0.7658], ["C", "4c", 0.0828, 0.7624, 0.9014], ["C", "4c", 0.0987, 0.2007, 0.2548], ["C", "4c", 0.1038, 0.8482, 0.3964], ["C", "4c", 0.1228, 0.3957, 0.7615], ["C", "4c", 0.1247, 0.0327, 0.3336], ["C", "4c", 0.1305, 0.752, 0.8954], ["C", "4c", 0.1498, 0.5678, 0.8265], ["H", "4c", 0.0078, 0.9861, 0.7096], ["H", "4c", 0.018, 0.6026, 0.8407], ["H", "4c", 0.0304, 0.3129, 0.1759], ["H", "4c", 0.0396, 0.6893, 0.4296], ["H", "4c", 0.0538, 0.2767, 0.7128], ["H", "4c", 0.0674, 0.9044, 0.9576], ["H", "4c", 0.1158, 0.3425, 0.2053], ["H", "4c", 0.1251, 0.7189, 0.4562], ["H", "4c", 0.1393, 0.2537, 0.7099], ["H", "4c", 0.1525, 0.8844, 0.9425], ["H", "4c", 0.1875, 0.0476, 0.4876], ["H", "4c", 0.1869, 0.1811, 0.2861], ["H", "4c", 0.1902, 0.9155, 0.2879], ["H", "4c", 0.209, 0.5254, 0.6911], ["H", "4c", 0.2125, 0.4284, 0.9055], ["H", "4c", 0.2163, 0.6889, 0.8691], ["O", "4c", 0.2062, 0.0356, 0.7003], ["O", "4c", 0.213, 0.5268, 0.4665], ["O", "4c", 0.2194, 0.3327, 0.148], ["O", "4c", 0.2202, 0.7646, 0.1669], ["N", "4c", 0.1743, 0.0468, 0.3509], ["N", "4c", 0.1996, 0.5515, 0.8217], ["Se", "4c", 0.2369, 0.5419, 0.2743]], "relaxed_in": "r²SCAN+rVV10", "starting_structure": "a measured one from the Crystallography Open Database"}, "ground_state": {"method": "r²SCAN+rVV10", "program": "dft", "energy_above_hull_meV_per_atom": 235, "magnetic_order": "none"}, "notes_on_the_results": {"notes": ["By Löwdin's projections, N1's p orbital along the axis of Vzz holds 1.24 electrons, and the two across it 1.44 each on average; N2's p orbital along the axis of Vzz holds 1.25 electrons, and the two across it 1.42 each on average. These counts move charge from anions to cations, so they compare only between sites with like neighbours, and to about 0.03 electron. In our tests an imbalance of under 0.2 electron followed the gradient poorly.", "Where the asymmetry is near 1, Vzz's sign and axis say little."]}, "run_times": {"this_property": ["r²SCAN+rVV10 single point with electric field gradients (70 atoms, 64 k-points): 42 s on 16 vCPUs (Intel Xeon).", "r²SCAN+rVV10 single point (70 atoms, 64 k-points): 85 s on 16 vCPUs (Intel Xeon).", "Together these used 34 vCPU-minutes."]}}